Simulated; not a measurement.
{"formula": "Hf3MoZn2", "space_group": "Cmmm", "property": "optical response and colour of a metal", "method": {"name": "r²SCAN", "program": "dft", "known_error": "In our tests on 21 metals, its reflectance near 633 nm missed the measured one by 4 percentage points in the median, but by 19 to 28 in copper, TiN and AuAl₂, and in an earlier test by 38 in VN."}, "notes": ["The spectrum is that of independent particles, without local fields or spin–orbit coupling. The free electrons' damping isn't calculated, but taken as 0.1 eV. The transitions between bands are smeared by 0.1 eV, and their lifetimes, which would smooth peaks and dips, are left out.", "A reflectance is a flat surface's at normal incidence, and the colour is that of its mirror reflection in daylight. They and ε are means over polarisations. The film is free-standing and has that mean ε, and the sunlight is AM1.5G. The sphere is far smaller than the wavelength, and a value for a range is a mean over photon energy. The dip is the lowest clear local minimum from 390 to 750 nm, and its place is only rough.", "The lowest plasmon is taken as the first energy at which ε₁ rises through zero with an ε₂ under 2, or under 5 if that zero is sharp. The strongest peak of energy loss can lie far higher. Over 8 eV ε₁ often grazes zero, so the plasmon can be many eV wide, and another zero could have counted. Its energy hasn't been tested against measurement."], "values": {"unscreened_plasma_energy_of_free_electrons_eV": 2.77, "least_unscreened_plasma_energy_over_polarisations_eV": 2.28, "polarisation_of_plasmon_and_onset": "along c", "lowest_plasmon_eV": 14.83, "interband_onset_eV": null, "reflectance_percent": {"450 nm": 53, "550 nm": 50, "633 nm": 48, "650 nm": 48}, "permittivity_at_633_nm": {"ε1": 8.0, "ε2": 19}, "dip_in_reflectance": {"wavelength_nm": 630, "reflectance_percent": 48}, "interband_ε2": {"0.5 eV": 59, "0.75 eV": 43, "1 eV": 30, "1.25 eV": 23, "1.5 eV": 20, "2 eV": 19, "3 eV": 21, "5 eV": 9.9}, "colour_CIELAB": {"L*": 76, "a*": 1, "b*": -3, "C*": 3}, "sunlight_absorbed_by_an_opaque_piece_percent": 46, "daylight_through_a_10_nm_film_percent": 22, "width_of_hyperbolic_range_eV": 0.0, "absorption_of_a_small_sphere_in_water_um2_per_um3": {"400 to 700 nm": 11, "700 to 1350 nm": 5.5}, "mean_interband_ε2_from_800_to_2500_nm": 33}, "structure": {"cell": {"a": 4.693, "b": 14.14, "c": 6.526}, "sites": [["Hf", "4k", 0, 0, 0.2469], ["Hf", "8n", 0, 0.3315, 0.2426], ["Mo", "4i", 0, 0.1626, 0], ["Zn", "2b", 0.5, 0, 0], ["Zn", "2c", 0.5, 0, 0.5], ["Zn", "4j", 0, 0.1663, 0.5]], "relaxed_in": "r²SCAN", "starting_structure": "a calculated one from the Alexandria database"}, "ground_state": {"method": "r²SCAN", "program": "dft", "energy_above_hull_meV_per_atom": 5, "magnetic_order": "none"}, "notes_on_the_results": {"notes": ["The free electrons' plasma energy is 2.77 eV (2.9 along a, 2.3 along b and 3.1 along c). The plasmon is given for light polarised along c, where the crystal conducts best. That polarisation's ε₁ first rises through zero at 1.07 eV, but with an ε₂ of 23 that is too damped to count as a plasmon. The lowest zero that is sharp, or has little loss, is the plasmon at 14.83 eV.", "For light polarised along c, the ε₂ of the transitions between bands is already over 1 at 0.3 eV, the lowest energy that is looked at, so no onset is given. A clear window, in which it stays under 1 just above the plasmon, is looked for only where the plasmon lies under 5 eV.", "At 633 nm, depending on the polarisation, it reflects 50% along a, 49% along b and 46% along c, a contrast of 4 points.", "The absorption of a small sphere of it in water has no strong, clear peak between 0.5 and 5 eV, but rises to 54 μm² per μm³ by 5 eV. The sphere's plasmon needs ε₁ near −3.5 and a small ε₂.", "From 2.98 eV to 3.97 eV, ε₁ is negative for one polarisation and positive for another, and that is the widest of several such stretches. But to count as hyperbolic it has to be larger in size than ε₂ in both, and no such range is 0.05 eV wide. Within that stretch it comes nearest at 3.48 eV, where ε is −1.4 + 18i along a, −0.38 + 15i along b and 1.4 + 17i along c."]}, "run_times": {"this_property": ["r²SCAN single point with independent-particle optics (12 atoms, 270 k-points, 135-point k-mesh for the optics, 222 bands, k·p interpolation between the k-points): 2.5 min on 4 vCPUs (AMD EPYC)."]}}